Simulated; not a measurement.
{"subject": "Diffusion of one F adatom on Cu(110)", "series": ["Adatoms on Cu(110), in which the adatom changes", "F adatoms on metals' fcc (110) faces, in which the substrate's metal changes"], "substrate": "The cell has Cu₈₄ and one adatom, in 10.07 × 10.68 Å at 90°, and is 23.1 Å high. It was cut from the fcc crystal (a = 3.561 Å in r²SCAN+rVV10), with close-packed rows along x, and its lowest 36 atoms are held. The clean slab was relaxed in each semilocal method, also from one random shake, which found nothing lower by over 0.02 eV. No other reconstruction was tried, whatever the real face does.", "method": {"r²SCAN+rVV10": "Plane-wave PAW in the DFT code, with a cutoff of 570 eV (the middle of a smooth one), 3 × 3 k-points centred on Γ, Gaussian smearing of 0.15 eV extrapolated to zero, and a dipole correction. Sites and saddles were run without spin, unless a test of each found a lower magnetic state. Each site and saddle is converged to 0.03 eV/Å on DFT's own forces, and each saddle's DFT curvature along its path is negative or nearly zero, unless a doubt says otherwise. Forces had an SCF tolerance of 1e-6 eV an atom, which is looser than the default. Each energy had the default, and the program's search for lower electronic states.", "PBEsol": "Converged in the same way at its own lattice constant (+0.1%), with a cutoff of 510 eV. Its points began at r²SCAN+rVV10's, and it had no search of its own for other sites or paths.", "RPBE": "Converged in the same way at its own lattice constant (+3.2%), with a cutoff of 510 eV. Its points began at r²SCAN+rVV10's, and it had no search of its own for other sites or paths.", "search": "The learned potential PET-MAD-S v1.6.0, corrected to this case's 10 r²SCAN+rVV10 points, proposed the structures. From 7 unlike places it found 2 sites and traced 3 paths between sites. Exchange with the surface's atoms isn't covered. Every energy here is DFT's, but which sites a saddle joins, and the stability of each point in other directions, rest on that corrected potential.", "left_out": "The energies have no zero-point or thermal part, and no spin–orbit coupling. The cell is neutral, and the surface has no defects but those named."}, "known_errors": ["Against 87 measured barriers on flat faces, mostly of metals, r²SCAN+rVV10's median error is 26% (0.08 eV), more often too high than too low, which misses our mark of 20%. Between cases that share an adatom or a substrate and differ by over 0.1 eV, it has the right order in 169 of 186 pairs, with a mean error of 47% of the mean difference. The measurements have errors too, and those of different laboratories sometimes differ severalfold. On the 67 that all three have, the median errors are 25% in r²SCAN+rVV10, 26% in PBEsol and 19% in RPBE.", "Against 26 measured adsorption energies of metal atoms, nearly all on metals, r²SCAN+rVV10's median error is 26% (0.53 eV; always guessing the measured median gives 15%), and it binds too strongly in 21. That misses our mark of 10%.", "A harder search from other starts, begun on another potential, was made for 24 random cases of this sort. It changed none of 31 barriers by over 0.03 eV, and 2 more had a value in only one of the searches. Rearranged structures are only met by chance, and it met one over 0.1 eV below the usual search's lowest in 1 of those cases. In one its lowest site was 1.6 eV (20%) higher.", "In 15 random cases on flat metals, two more layers with a finer k-mesh and more vacuum changed barriers by a mean of 0.01 eV (2% of their mean size) and at most 0.03 eV, and adsorption energies by a mean of 0.04 eV (1% or less of their mean size) and at most 0.14 eV. In 1 case the larger cell gave no barrier. In one more the two cells' lowest sites were unlike structures, 2.8 eV apart.", "In 11 random cases on flat metals, a wider cell changed barriers by a mean of 0.01 eV (3% of their mean size) and at most 0.07 eV, and adsorption energies by a mean of 0.04 eV (1% of their mean size) and at most 0.11 eV. In one more the two cells' lowest sites were unlike structures, 1.1 eV apart."], "meanings": "An adsorption energy is from the clean slab and the free atom, and is negative where the atom binds. A barrier for hopping is the highest saddle on the lowest route that was found from the adatom's lowest site to a copy of it, less that site's energy. A structure counts as rearranged, and not as a site, if an atom of the slab has left its place, or if the adatom lies over 2 Å below where it would touch the slab from above (by covalent radii).", "energies_eV": {"barrier for hopping, in the easiest direction": {"r²SCAN+rVV10": 0.364, "PBEsol": 0.387, "RPBE": 0.378}, "adsorption energy": {"r²SCAN+rVV10": -4.282, "PBEsol": -4.468, "RPBE": -3.933}}, "agreement_between_methods": ["The barrier for hopping spans 0.023 eV among these 3 methods, or 6% of their mean size.", "The adsorption energy spans 0.535 eV among these 3 methods, or 13% of their mean size.", "They agree on the sign of each energy that more than one of them gives."], "rates_per_second": {"about": "At 25, 100, 250 and 400 °C, for crossing one copy of that saddle from the site that its barrier counts from, by transition-state theory with no tunnelling or recrossing. Every method takes r²SCAN+rVV10's prefactors, which treat the adatom alone, on a held slab, as a quantum harmonic oscillator. The prefactors haven't been checked against measurements, and an error of 0.1 eV in a barrier changes a rate 49-fold at 25 °C and 5.6-fold at 400 °C.", "hopping, in the easiest direction": {"prefactor": "7.5e12, 7.2e12, 6.9e12, 6.8e12 (from vibrations of 2.2, 8.1 and 11.6 THz at the site, and 3.3 and 9.3 THz across the saddle)", "r²SCAN+rVV10": "5.3e6, 8.7e7, 2.2e9, 1.3e10", "PBEsol": "2.2e6, 4.3e7, 1.3e9, 8.7e9", "RPBE": "3.1e6, 5.6e7, 1.6e9, 1.0e10", "fastest_over_slowest": "2.4, 2, 1.7, 1.5"}}, "routes_in_r²SCAN+rVV10": {"barrier for hopping, in the easiest direction": "Routes of this height span the whole plane. On the corrected potential one of them has 2 moves, of 2.2 and 2.2 Å, and advances by (0.0, -3.6) Å."}, "sites_and_saddles_in_r²SCAN+rVV10": {"lowest site": {"place": "a short bridge, on a row", "nearest_neighbours_A": "2 Cu at 1.93", "height_over_the_clean_slab's_outermost_atom_A": 1.55, "most_displaced_atom_of_the_slab": "Cu, by 0.12 Å", "adatom's_Bader_charge_e": -0.72, "adatom's_Hirshfeld_moment_muB": 0.0, "change_in_the_work_function_eV": 0.38, "atoms_around_the_adatom_A": "F 0.00 0.00 0.00; Cu 1.29 0.00 -1.44; Cu -1.29 0.00 -1.44; Cu 0.00 1.78 -2.71; Cu 0.00 -1.78 -2.71; Cu 2.51 1.77 -2.69; Cu -2.51 1.77 -2.69; Cu 2.51 -1.77 -2.69; Cu -2.51 -1.77 -2.69; Cu -1.26 3.56 -1.56; Cu 1.26 3.56 -1.56; Cu 1.26 -3.56 -1.56; Cu -1.26 -3.56 -1.56; Cu -3.79 0.00 -1.55; Cu 3.79 0.00 -1.55; Cu 1.26 0.00 -3.94; Cu -1.26 0.00 -3.94"}, "saddle of the hop": {"energy_over_the_lowest_site_eV": 0.364, "place": "0.6 Å from a hollow of the trough", "nearest_neighbours_A": "1 Cu at 1.96", "height_over_the_clean_slab's_outermost_atom_A": 1.12, "most_displaced_atom_of_the_slab": "Cu, by 0.10 Å", "adatom's_Bader_charge_e": -0.74, "adatom's_Hirshfeld_moment_muB": 0.0, "change_in_the_work_function_eV": 0.19, "adatom's_rough_share_of_the_motion_along_the_path": 0.87, "atoms_around_the_adatom_A": "F 0.00 0.00 0.00; Cu 0.82 1.44 -1.04; Cu 0.76 -2.03 -1.06; Cu -0.50 -0.34 -2.35; Cu -1.74 1.43 -1.08; Cu -1.77 -2.11 -1.12; Cu 2.07 -0.32 -2.31; Cu -3.01 -0.33 -2.27; Cu 3.33 1.45 -1.12; Cu 0.78 1.46 -3.53; Cu -0.47 3.22 -2.24; Cu 3.30 -2.08 -1.12; Cu 0.78 -2.11 -3.54"}, "other site 1": {"energy_over_the_lowest_site_eV": 0.225, "place": "a long bridge, in the trough", "nearest_neighbours_A": "2 Cu at 2.00", "height_over_the_clean_slab's_outermost_atom_A": 1.24, "most_displaced_atom_of_the_slab": "Cu, by 0.17 Å", "adatom's_Bader_charge_e": -0.73, "adatom's_Hirshfeld_moment_muB": 0.0, "change_in_the_work_function_eV": 0.23, "atoms_around_the_adatom_A": "F 0.00 0.00 0.00; Cu 0.00 -1.65 -1.14; Cu 0.00 1.65 -1.14; Cu -1.31 0.00 -2.48; Cu 1.31 0.00 -2.48; Cu -2.55 1.76 -1.25; Cu -2.55 -1.76 -1.25; Cu 2.55 -1.76 -1.25; Cu 2.55 1.76 -1.25; Cu 0.00 -1.78 -3.65; Cu 0.00 1.78 -3.65"}}, "clean_surface": {"work_function_eV": {"r²SCAN+rVV10": 4.44, "PBEsol": 4.48, "RPBE": 4.18}, "top_layer's_d_band_centre_from_the_Fermi_level_eV": {"r²SCAN+rVV10": {"Cu": -2.43}}}, "free_atom": {"moment_muB": {"r²SCAN+rVV10": 1.0, "PBEsol": 1.0, "RPBE": 1.0}}, "run_times": ["r²SCAN+rVV10 relaxation of a bulk metal in the DFT code (1 atoms): 8 s on 8 vCPUs (AMD EPYC).", "r²SCAN+rVV10 relaxation of a clean slab (84 atoms): 425 s on 16 vCPUs (AMD EPYC).", "search for sites and paths on the learned potential PET-MAD-S v1.6.0 (85 atoms): 125 s on 8 vCPUs (AMD EPYC).", "r²SCAN+rVV10 single points that steer the search in the DFT code, 2 runs (85 atoms): 279 to 332 s each on 16 vCPUs (Intel Xeon).", "search for sites and paths on the learned potential PET-MAD-S v1.6.0, corrected to the DFT points so far, 3 runs (85 atoms): 168 to 503 s each on 8 vCPUs (AMD EPYC).", "r²SCAN+rVV10 points that settle a minimum, and its search for lower states, in the DFT code, 2 runs (85 atoms): 702 to 1,240 s each on 16 vCPUs (AMD EPYC, Intel Xeon).", "r²SCAN+rVV10 points that settle a saddle, and its search for lower states, in the DFT code (85 atoms): 783 s on 16 vCPUs (Intel Xeon).", "r²SCAN+rVV10 single point of a clean slab, with the search for lower states, in the DFT code (84 atoms): 1,693 s on 16 vCPUs (Intel Xeon).", "r²SCAN+rVV10 states of a free atom in the DFT code (1 atoms): 36 s on 8 vCPUs (AMD EPYC).", "r²SCAN+rVV10 single points for the adatom's vibrations in the DFT code, 2 runs (85 atoms): 457 to 573 s each on 16 vCPUs (AMD EPYC 9755, Intel Xeon 6975P-C).", "PBEsol relaxation of a bulk metal in the DFT code (1 atoms): 7 s on 8 vCPUs (AMD EPYC).", "PBEsol relaxation of a clean slab, 2 runs (84 atoms): 30 to 245 s each on 16 vCPUs (AMD EPYC).", "PBEsol single point of a clean slab, with the search for lower states, in the DFT code (84 atoms): 595 s on 16 vCPUs (Intel Xeon 6975P-C).", "PBEsol states of a free atom in the DFT code (1 atoms): 11 s on 8 vCPUs (AMD EPYC).", "PBEsol points that settle a minimum, and its search for lower states, in the DFT code, 2 runs (85 atoms): 588 to 664 s each on 16 vCPUs (AMD EPYC 9755).", "PBEsol points that settle a saddle, and its search for lower states, in the DFT code (85 atoms): 688 s on 16 vCPUs (AMD EPYC 9755).", "RPBE relaxation of a bulk metal in the DFT code (1 atoms): 6 s on 8 vCPUs (AMD EPYC).", "RPBE relaxation of a clean slab, 2 runs (84 atoms): 29 to 254 s each on 16 vCPUs (AMD EPYC).", "RPBE single point of a clean slab, with the search for lower states, in the DFT code (84 atoms): 556 s on 16 vCPUs (Intel Xeon 6975P-C).", "RPBE states of a free atom in the DFT code (1 atoms): 22 s on 8 vCPUs (AMD EPYC 9755).", "RPBE points that settle a minimum, and its search for lower states, in the DFT code, 2 runs (85 atoms): 572 to 798 s each on 16 vCPUs (AMD EPYC 9755, Intel Xeon 6975P-C).", "RPBE points that settle a saddle, and its search for lower states, in the DFT code (85 atoms): 769 s on 16 vCPUs (AMD EPYC 9755)."]}